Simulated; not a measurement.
{"subject": "A step of wet etching: the In–N bond of InCl₂(H₂O)–NHIn(OH)₂(H₂O), attacked in water by H₃PO₄, with 3 further water molecules", "context": "The cluster is a free molecule that stands for one site of InN, with no lattice to hold it. A metal starts with at most four neighbours here, fewer than it has in many solids, and so may react far more easily than its film. Its levels include its uptake of water, which is taken to be fast, so they aren't like for like with a nonmetal's. It can take up only the case's own few waters, which it shares with any second metal, so it may still have too few. The etchant is met in hot phosphoric acid. Clusters and etchants are crossed systematically, so this needn't be a workable etch, and one step's rate isn't a film's etch rate.", "cluster_smiles": "[OH][In]([OH])(<-[OH2])[NH:2][In:1](<-[OH2])([Cl])[Cl]", "etchant_smiles": "[OH:3]P(O)(O)=O", "numbered_atoms": "1 is the centre, 2 leaves it, and 3 or an atom like it attacks. Protons on N, O, S and halogens are free to move, so the names are of the starting forms.", "total_charge": 0, "method": {"search": "A learned potential (OrbMol-v2), with a correction for the solvent that we fitted to DFT, searched at random for the complexes, intermediates and saddles, with protons passing directly or by way of the other molecules. It kept only paths on which the named etchant breaks the named bond, though a water may bind the centre too, and which leave the cluster's other bonds whole. So an attack by another of the molecules, on another bond or on a capping group may be faster. It also left out structures with a further bridge to a metal, which can be much lower. Most of that search ran on a quicker network that we taught to copy the potential, which then refined the lowest. A second search tried more of the waters on each metal, and other ways of sharing them and their protons, at the minima and saddles of the likelier paths, and a third did so again at those that then seemed to decide the barrier. DFT converged those that seemed clearly lower, and ωB97M-V chose among them. B3LYP-D4 binds each of a metal's ligands about 10 kJ/mol more weakly than ωB97M-V. That, and its liking for H₃O⁺, were then allowed for in choosing those forms, the paths and the side wells. All structures are closed shells, so no path by way of radicals, or of the solid's own electrons and holes, was searched.", "structures_and_vibrations": "B3LYP-D4 in PySCF, in a C-PCM continuum of water with SMD's radii (but at least 2 Å for metals), then converged the lowest candidates, followed each saddle downhill to both its ends by relaxations in short steps, and gave the vibrations, by differences of its forces. Its basis is def2-SVP on H to F, and def2-TZVP on heavier atoms without the main groups' f functions, with diffuse functions on N, chalcogens and halogens. Every structure, vibration and energy here is from DFT or beyond. ", "energies": "Final energies are single points by PySCF, in the def2-TZVPD basis with density fitting, in SMD's continuum of water at 25 °C, with SMD18's radii for Br and I and at least 2 Å for each metal. Elements past Kr have def2's scalar-relativistic core potentials, and there is no other relativity, no spin–orbit coupling and no counterpoise correction. The second continuum is C-PCM, with 1.2 times the van der Waals radii (1.32 Å for H, and at least 2.4 Å for metals) and no surface tensions. The values in a vacuum are on the same structures. There most ions with two or more negative charges don't bind their last electrons, which only the basis holds in. CCSD(T) is a composite estimate of its basis limit in a vacuum, with ωB97M-V's solvation energy added: Hartree–Fock in quadruple zeta, MP2's correlation extrapolated from triple and quadruple zeta (both by PySCF), and Psi4's DLPNO-CCSD(T) less its local MP2 in triple zeta, with its normal cut-offs, but for a tight one on pairs and looser ones on triples. The bases are jun-cc-pV(n+d)Z for H, B to F and Al to Cl, cc-pwCVnZ for the d block, and aug-cc-pwCVnZ less its highest diffuse shell for the heavier p block, with core potentials from Cu on. The d block's outer cores and the heavier p block's d shells are correlated, and other cores are frozen. On 14 small reactions of ours, the local approximation was 0.014 eV (0.6% of their mean size) from canonical CCSD(T) on average, and at most 0.04 eV (3%), and bound every complex a little too weakly.", "charges_and_bond_orders": "Charges, Wiberg's bond orders (both in intrinsic atomic orbitals) and frontier levels are ωB97M-V's in SMD. Atoms are numbered by their lines in that point's own structure, and angles are in degrees.", "free_energies": "A free energy adds to each method's energy the zero-point and thermal terms of a rigid rotor and harmonic oscillator, with Grimme's free-rotor entropy for soft modes, at 1 mol/L. Each state is the lowest arrangement that was found for it, with no symmetry number or entropy of conformers, so values are for one bond. Changes of conformer and of hydrogen bonds, the moves of protons away from an intermediate's centre or within the reactants' and products' complexes, and a metal's uptake of water are all taken to be fast.", "barriers_and_rates": "The barrier is the largest rise in free energy along the path, from the separate reactants, their complex, or any intermediate that is reached before that rise's top. B3LYP-D4, with estimated thermal terms, judges which minima off the path are so reached. But where such a minimum seemed deep enough to raise the barrier, and its way in lay within about 30 kJ/mol of that top, ωB97M-V at 25 °C settles it for all methods. Every method's barrier is along the path that is lowest by ωB97M-V, which needn't be its own lowest. Rates are Eyring's, with no tunnelling or recrossing. The continuum is that of pure water at 25 °C at every temperature, which is a rough stand-in for a hot or concentrated bath, and its own entropy is counted in the energy. Bringing molecules together costs a gas's entropy here, so a barrier from the separate reactants probably grows too fast with temperature, by roughly 15 kJ/mol in 100 K, and these rates give no reliable activation energy."}, "known_errors": "These calculations missed their check against measurements, in every method. On 31 measured rates of molecules in water, ωB97M-V's barriers are 13 kJ/mol (17%) off on average, which is over a hundredfold in rate. It orders 49 of 53 clearly different pairs of molecules' rates rightly, but its differences are about as far off as the measured ones are large. Against 19 etch rates of Si, Ge and their compounds, each taken as one site's barrier, it's 27 kJ/mol (30%) off, and orders only 16 of 21 clear pairs rightly, so it doesn't predict selectivities. Its 22 activation energies are 30 kJ/mol (51%) too low on average. No molecule tested an oxidation, fluoride's attack on Si, or any bond of Si or Ge but Si–O, and nothing tested HfO₂, ZrO₂, a low-k film or any III–V compound but AlN. For metals, ωB97M-V's barriers are 15 kJ/mol (29%) too low on average for eight exchanges on dissolved Al and Ga. Against nine etch rates of metals' oxides they are 44 (54%) too low, and order only 8 of 14 clear pairs rightly. In our own tests, three new searches in place of the one, with an earlier and less thorough way of following them up, moved 102 barriers by 4 kJ/mol (6%) on average, 13 of them by over 10, and by at most 26. Converging and vibrating the structures again in a triple-zeta basis on every atom moved 21 smaller cases' barriers by 1.2 kJ/mol (1.4%) on average, and by at most 4. The forces leave out the grid's response. Adding it, on a finer grid, moved 34 structures' free energies by 0.3 kJ/mol on average (0.4% of a typical barrier), and by at most 3.", "separate_reactants": {"about": "The zero of every level is the cluster alone at 1 mol/L, and the etchant together with its waters at 1 mol/L, each in the continuum. The cluster's form has NH₂(In)(In) and OH(In) in place of the named form's NH(In)(In) and OH₂(In), since none was found that is clearly lower by ωB97M-V. Its metal has taken up no more water there, so the other levels include any that it then binds.", "cluster": {"centre": "In6", "centre's_charge": 1.35, "centre's_neighbours": [{"atoms": "In6–N5", "group": "NH₂(In), which leaves", "length_ang": 2.165, "bond_order": 0.48, "charge": -1.01, "hydrogen_bonds_accepted": 0}, {"atoms": "In6–O7", "group": "OH", "length_ang": 2.08, "bond_order": 0.5, "charge": -0.91, "hydrogen_bonds_accepted": 1, "angle_from_the_leaving_atom": 103}, {"atoms": "In6–Cl8", "group": "Cl", "length_ang": 2.408, "bond_order": 0.73, "charge": -0.51, "hydrogen_bonds_accepted": 0, "angle_from_the_leaving_atom": 113}, {"atoms": "In6–Cl9", "group": "Cl", "length_ang": 2.409, "bond_order": 0.72, "charge": -0.51, "hydrogen_bonds_accepted": 0, "angle_from_the_leaving_atom": 109}], "highest_filled_eV": -10.698, "lowest_empty_eV": -0.159}, "etchant_with_its_waters": {"molecules": "H₃PO₄ + 3 H₂O", "highest_filled_eV": -11.023, "imaginary_modes_counted_as_real_per_cm": ["14i"]}}, "mechanism": "binding first: the metal takes a new group, beside its waters or in place of one, and the bond breaks afterwards", "lowest_path_found": [{"point": "the reactants' complex", "molecules": "In₂H₁₄NO₇Cl₂⁺ + H₂PO₄⁻", "free_energy_at_25_C_kJ_per_mol": {"ωB97M-V": -58.7, "PBE0-D3(BJ)": -49.6, "r²SCAN-D4": -67.7, "LC-ωPBE-D3(BJ)": -54.3, "ωB97M-V in C-PCM": -64.3}, "energy_without_thermal_terms_by_ωB97M-V_kJ_per_mol": -148.5, "centre": "In6", "centre's_charge": 1.32, "centre's_neighbours": [{"atoms": "In6–N5", "group": "NH₂(In), which leaves", "length_ang": 2.192, "bond_order": 0.45, "charge": -1.0, "hydrogen_bonds_accepted": 0}, {"atoms": "In6–O7", "group": "OH₂", "length_ang": 2.274, "bond_order": 0.28, "charge": -0.75, "hydrogen_bonds_accepted": 0, "angle_from_the_leaving_atom": 83}, {"atoms": "In6–Cl8", "group": "Cl", "length_ang": 2.525, "bond_order": 0.57, "charge": -0.55, "hydrogen_bonds_accepted": 1, "angle_from_the_leaving_atom": 93}, {"atoms": "In6–Cl9", "group": "Cl", "length_ang": 2.463, "bond_order": 0.67, "charge": -0.55, "hydrogen_bonds_accepted": 0, "angle_from_the_leaving_atom": 168}, {"atoms": "In6–O15", "group": "OH₂", "length_ang": 2.347, "bond_order": 0.24, "charge": -0.72, "hydrogen_bonds_accepted": 0, "angle_from_the_leaving_atom": 84}, {"atoms": "In6–O17", "group": "OH₂", "length_ang": 2.269, "bond_order": 0.27, "charge": -0.71, "hydrogen_bonds_accepted": 1, "angle_from_the_leaving_atom": 98}], "imaginary_modes_counted_as_real_per_cm": ["67i"]}, {"point": "saddle 1", "what": "Between the two ends of its descents, In6–O13 forms.", "unstable_mode_per_cm": "65i", "that_mode_mostly_changes": ["In6–O13"], "free_energy_at_25_C_kJ_per_mol": {"ωB97M-V": -53.1, "PBE0-D3(BJ)": -41.2, "r²SCAN-D4": -63.6, "LC-ωPBE-D3(BJ)": -49.4, "ωB97M-V in C-PCM": -61.3}, "energy_without_thermal_terms_by_ωB97M-V_kJ_per_mol": -132.7, "centre": "In6", "centre's_charge": 1.29, "centre's_neighbours": [{"atoms": "In6–N5", "group": "NH₂(In), which leaves", "length_ang": 2.16, "bond_order": 0.5, "charge": -0.99, "hydrogen_bonds_accepted": 0}, {"atoms": "In6–O1", "group": "OH₂", "length_ang": 2.285, "bond_order": 0.28, "charge": -0.76, "hydrogen_bonds_accepted": 0, "angle_from_the_leaving_atom": 92}, {"atoms": "In6–O7", "group": "OH₂", "length_ang": 2.284, "bond_order": 0.28, "charge": -0.76, "hydrogen_bonds_accepted": 0, "angle_from_the_leaving_atom": 91}, {"atoms": "In6–Cl8", "group": "Cl", "length_ang": 2.447, "bond_order": 0.67, "charge": -0.55, "hydrogen_bonds_accepted": 0, "angle_from_the_leaving_atom": 106}, {"atoms": "In6–Cl9", "group": "Cl", "length_ang": 2.424, "bond_order": 0.7, "charge": -0.52, "hydrogen_bonds_accepted": 0, "angle_from_the_leaving_atom": 146}, {"atoms": "In6–O13", "group": "O(P)", "length_ang": 3.324, "bond_order": 0.06, "charge": -1.05, "hydrogen_bonds_accepted": 1, "angle_from_the_leaving_atom": 71}], "other_imaginary_modes_counted_as_real_per_cm": ["10i"]}, {"point": "intermediate 1", "what": "an intermediate with the bond whole, and a new group other than water on the metal", "molecules": "In₂H₁₆PNO₁₁Cl₂", "free_energy_at_25_C_kJ_per_mol": {"ωB97M-V": -82.6, "PBE0-D3(BJ)": -61.2, "r²SCAN-D4": -89.9, "LC-ωPBE-D3(BJ)": -72.5, "ωB97M-V in C-PCM": -98.0}, "energy_without_thermal_terms_by_ωB97M-V_kJ_per_mol": -168.6, "centre": "In6", "centre's_charge": 1.29, "centre's_neighbours": [{"atoms": "In6–N5", "group": "NH₂(In), which leaves", "length_ang": 2.208, "bond_order": 0.43, "charge": -1.0, "hydrogen_bonds_accepted": 0}, {"atoms": "In6–O1", "group": "OH₂", "length_ang": 2.285, "bond_order": 0.28, "charge": -0.75, "hydrogen_bonds_accepted": 0, "angle_from_the_leaving_atom": 93}, {"atoms": "In6–O7", "group": "OH₂", "length_ang": 2.304, "bond_order": 0.26, "charge": -0.76, "hydrogen_bonds_accepted": 0, "angle_from_the_leaving_atom": 89}, {"atoms": "In6–Cl8", "group": "Cl", "length_ang": 2.483, "bond_order": 0.64, "charge": -0.57, "hydrogen_bonds_accepted": 0, "angle_from_the_leaving_atom": 172}, {"atoms": "In6–Cl9", "group": "Cl", "length_ang": 2.521, "bond_order": 0.59, "charge": -0.6, "hydrogen_bonds_accepted": 0, "angle_from_the_leaving_atom": 92}, {"atoms": "In6–O13", "group": "O(P)", "length_ang": 2.25, "bond_order": 0.3, "charge": -1.01, "hydrogen_bonds_accepted": 1, "angle_from_the_leaving_atom": 83}]}, {"point": "saddle 2", "what": "Between the two ends of its descents, In6–O14 forms.", "unstable_mode_per_cm": "58i", "that_mode_mostly_changes": ["In6–O14"], "free_energy_at_25_C_kJ_per_mol": {"ωB97M-V": -74.4, "PBE0-D3(BJ)": -59.1, "r²SCAN-D4": -80.9, "LC-ωPBE-D3(BJ)": -67.0, "ωB97M-V in C-PCM": -91.4}, "energy_without_thermal_terms_by_ωB97M-V_kJ_per_mol": -157.8, "centre": "In6", "centre's_charge": 1.29, "centre's_neighbours": [{"atoms": "In6–N5", "group": "NH₂(In), which leaves", "length_ang": 2.205, "bond_order": 0.44, "charge": -0.99, "hydrogen_bonds_accepted": 0}, {"atoms": "In6–Cl8", "group": "Cl", "length_ang": 2.476, "bond_order": 0.61, "charge": -0.52, "hydrogen_bonds_accepted": 1, "angle_from_the_leaving_atom": 95}, {"atoms": "In6–Cl9", "group": "Cl", "length_ang": 2.446, "bond_order": 0.68, "charge": -0.55, "hydrogen_bonds_accepted": 0, "angle_from_the_leaving_atom": 99}, {"atoms": "In6–O13", "group": "O(P)", "length_ang": 2.151, "bond_order": 0.39, "charge": -1.04, "hydrogen_bonds_accepted": 0, "angle_from_the_leaving_atom": 89}, {"atoms": "In6–O14", "group": "O(P)", "length_ang": 2.892, "bond_order": 0.08, "charge": -1.01, "hydrogen_bonds_accepted": 2, "angle_from_the_leaving_atom": 91}, {"atoms": "In6–O17", "group": "OH₂", "length_ang": 2.286, "bond_order": 0.28, "charge": -0.73, "hydrogen_bonds_accepted": 0, "angle_from_the_leaving_atom": 171}]}, {"point": "intermediate 2", "what": "an intermediate with the bond whole, and a new group other than water on the metal", "molecules": "In₂H₁₂PNO₉Cl₂ + 2 H₂O", "free_energy_at_25_C_kJ_per_mol": {"ωB97M-V": -75.3, "PBE0-D3(BJ)": -64.6, "r²SCAN-D4": -81.7, "LC-ωPBE-D3(BJ)": -68.3, "ωB97M-V in C-PCM": -88.3}, "energy_without_thermal_terms_by_ωB97M-V_kJ_per_mol": -165.6, "centre": "In6", "centre's_charge": 1.28, "centre's_neighbours": [{"atoms": "In6–N5", "group": "NH₂(In), which leaves", "length_ang": 2.228, "bond_order": 0.41, "charge": -0.99, "hydrogen_bonds_accepted": 0}, {"atoms": "In6–O7", "group": "OH₂", "length_ang": 2.29, "bond_order": 0.28, "charge": -0.73, "hydrogen_bonds_accepted": 0, "angle_from_the_leaving_atom": 174}, {"atoms": "In6–Cl8", "group": "Cl", "length_ang": 2.505, "bond_order": 0.58, "charge": -0.53, "hydrogen_bonds_accepted": 1, "angle_from_the_leaving_atom": 95}, {"atoms": "In6–Cl9", "group": "Cl", "length_ang": 2.469, "bond_order": 0.65, "charge": -0.56, "hydrogen_bonds_accepted": 0, "angle_from_the_leaving_atom": 96}, {"atoms": "In6–O13", "group": "O(P)", "length_ang": 2.283, "bond_order": 0.28, "charge": -1.02, "hydrogen_bonds_accepted": 1, "angle_from_the_leaving_atom": 88}, {"atoms": "In6–O14", "group": "O(P)", "length_ang": 2.284, "bond_order": 0.27, "charge": -1.01, "hydrogen_bonds_accepted": 1, "angle_from_the_leaving_atom": 93}]}, {"point": "saddle 3", "what": "Between the two ends of its descents, In6–N5 breaks, In6–O10 breaks and H23 moves from O7 to N5.", "unstable_mode_per_cm": "132i", "that_mode_mostly_changes": ["N5–H23", "N5–In6"], "free_energy_at_25_C_kJ_per_mol": {"ωB97M-V": -10.7, "PBE0-D3(BJ)": 3.6, "r²SCAN-D4": -21.0, "LC-ωPBE-D3(BJ)": -0.2, "ωB97M-V in C-PCM": -30.8}, "energy_without_thermal_terms_by_ωB97M-V_kJ_per_mol": -91.1, "centre": "In6", "centre's_charge": 1.3, "centre's_neighbours": [{"atoms": "In6–N5", "group": "NH₂(In), which leaves", "length_ang": 2.888, "bond_order": 0.12, "charge": -1.01, "hydrogen_bonds_accepted": 1}, {"atoms": "In6–O7", "group": "OH₂", "length_ang": 2.23, "bond_order": 0.29, "charge": -0.73, "hydrogen_bonds_accepted": 0, "angle_from_the_leaving_atom": 61}, {"atoms": "In6–Cl8", "group": "Cl", "length_ang": 2.42, "bond_order": 0.71, "charge": -0.52, "hydrogen_bonds_accepted": 0, "angle_from_the_leaving_atom": 163}, {"atoms": "In6–Cl9", "group": "Cl", "length_ang": 2.419, "bond_order": 0.7, "charge": -0.52, "hydrogen_bonds_accepted": 0, "angle_from_the_leaving_atom": 83}, {"atoms": "In6–O10", "group": "O(P)", "length_ang": 2.269, "bond_order": 0.29, "charge": -1.01, "hydrogen_bonds_accepted": 1, "angle_from_the_leaving_atom": 78}, {"atoms": "In6–O13", "group": "O(P)", "length_ang": 2.205, "bond_order": 0.35, "charge": -1.05, "hydrogen_bonds_accepted": 0, "angle_from_the_leaving_atom": 86}], "other_changing_bonds": [{"atoms": "N5–H23", "length_ang": 1.708, "bond_order": 0.13}]}, {"point": "the products' complex", "molecules": "InH₇PO₇Cl₂⁻ + InH₉NO₄⁺", "free_energy_at_25_C_kJ_per_mol": {"ωB97M-V": -93.4, "PBE0-D3(BJ)": -80.4, "r²SCAN-D4": -105.3, "LC-ωPBE-D3(BJ)": -89.0, "ωB97M-V in C-PCM": -109.0}, "energy_without_thermal_terms_by_ωB97M-V_kJ_per_mol": -180.6, "centre": "In6", "centre's_charge": 1.33, "centre's_neighbours": [{"atoms": "In6–N5", "group": "NH₃(In), which leaves", "length_ang": 4.262, "bond_order": 0, "charge": -0.81, "hydrogen_bonds_accepted": 0}, {"atoms": "In6–O7", "group": "OH₂", "length_ang": 2.261, "bond_order": 0.28, "charge": -0.74, "hydrogen_bonds_accepted": 0}, {"atoms": "In6–Cl8", "group": "Cl", "length_ang": 2.462, "bond_order": 0.66, "charge": -0.55, "hydrogen_bonds_accepted": 0}, {"atoms": "In6–Cl9", "group": "Cl", "length_ang": 2.517, "bond_order": 0.58, "charge": -0.55, "hydrogen_bonds_accepted": 1}, {"atoms": "In6–O14", "group": "O(P)", "length_ang": 2.153, "bond_order": 0.38, "charge": -1.02, "hydrogen_bonds_accepted": 1}, {"atoms": "In6–O15", "group": "OH₂", "length_ang": 2.294, "bond_order": 0.26, "charge": -0.71, "hydrogen_bonds_accepted": 0}, {"atoms": "In6–O17", "group": "OH₂", "length_ang": 2.217, "bond_order": 0.31, "charge": -0.76, "hydrogen_bonds_accepted": 0}]}], "barrier": {"at_25_C_kJ_per_mol": {"ωB97M-V": 71.9, "PBE0-D3(BJ)": 68.2, "r²SCAN-D4": 68.9, "LC-ωPBE-D3(BJ)": 72.3, "ωB97M-V in C-PCM": 67.2}, "range_over_the_methods_kJ_per_mol": 5.1, "that_range_as_percent_of_ωB97M-V's_barrier": 7, "by_ωB97M-V_it_runs": "from intermediate 1 to saddle 3", "its_parts_by_ωB97M-V_kJ_per_mol": {"energy_in_a_vacuum": -14.2, "the_continuum": 91.7, "zero_point_energy": -4.5, "thermal_enthalpy": 0.4, "minus_T_times_entropy": -1.6}, "the_same_rise_by_the_structures'_B3LYP-D4_kJ_per_mol": 76.6}, "rates": [{"celsius": 25, "barrier_by_ωB97M-V_kJ_per_mol": 71.9, "log10_of_the_rate_per_second_with_1_mol_per_L_of_etchant": {"ωB97M-V": 0.2, "PBE0-D3(BJ)": 0.8, "r²SCAN-D4": 0.7, "LC-ωPBE-D3(BJ)": 0.1, "ωB97M-V in C-PCM": 1.0}}, {"celsius": 80, "barrier_by_ωB97M-V_kJ_per_mol": 71.9, "log10_of_the_rate_per_second_with_1_mol_per_L_of_etchant": {"ωB97M-V": 2.2, "PBE0-D3(BJ)": 2.9, "r²SCAN-D4": 2.7, "LC-ωPBE-D3(BJ)": 2.2, "ωB97M-V in C-PCM": 2.9}}, {"celsius": 160, "barrier_by_ωB97M-V_kJ_per_mol": 72.2, "log10_of_the_rate_per_second_with_1_mol_per_L_of_etchant": {"ωB97M-V": 4.3, "PBE0-D3(BJ)": 4.9, "r²SCAN-D4": 4.6, "LC-ωPBE-D3(BJ)": 4.2, "ωB97M-V in C-PCM": 4.8}}], "another_path": {"mechanism": "binding first: the metal takes a new group, beside its waters or in place of one, and the bond breaks afterwards", "points": ["the reactants' complex", "saddle 1", "intermediate 1", {"point": "saddle 4", "what": "Between the two ends of its descents, In6–N5 breaks and H29 moves from O15 to N5.", "unstable_mode_per_cm": "137i", "that_mode_mostly_changes": ["N5–H29", "N5–In6"], "free_energy_at_25_C_kJ_per_mol": {"ωB97M-V": -8.0, "PBE0-D3(BJ)": 8.1, "r²SCAN-D4": -17.6, "LC-ωPBE-D3(BJ)": 3.7, "ωB97M-V in C-PCM": -26.2}, "energy_without_thermal_terms_by_ωB97M-V_kJ_per_mol": -87.1, "centre": "In6", "centre's_charge": 1.31, "centre's_neighbours": [{"atoms": "In6–N5", "group": "NH₂(In), which leaves", "length_ang": 2.98, "bond_order": 0.1, "charge": -1.01, "hydrogen_bonds_accepted": 1}, {"atoms": "In6–O7", "group": "OH₂", "length_ang": 2.229, "bond_order": 0.32, "charge": -0.74, "hydrogen_bonds_accepted": 0, "angle_from_the_leaving_atom": 161}, {"atoms": "In6–Cl8", "group": "Cl", "length_ang": 2.446, "bond_order": 0.69, "charge": -0.53, "hydrogen_bonds_accepted": 0, "angle_from_the_leaving_atom": 95}, {"atoms": "In6–Cl9", "group": "Cl", "length_ang": 2.43, "bond_order": 0.69, "charge": -0.52, "hydrogen_bonds_accepted": 0, "angle_from_the_leaving_atom": 83}, {"atoms": "In6–O13", "group": "O(P)", "length_ang": 2.17, "bond_order": 0.36, "charge": -1.01, "hydrogen_bonds_accepted": 1, "angle_from_the_leaving_atom": 87}, {"atoms": "In6–O15", "group": "OH₂", "length_ang": 2.242, "bond_order": 0.3, "charge": -0.76, "hydrogen_bonds_accepted": 0, "angle_from_the_leaving_atom": 60}], "other_changing_bonds": [{"atoms": "N5–H29", "length_ang": 1.729, "bond_order": 0.13}]}, "the products' complex"], "barrier_at_25_C_kJ_per_mol": {"ωB97M-V": 74.5, "PBE0-D3(BJ)": 69.3, "r²SCAN-D4": 72.3, "LC-ωPBE-D3(BJ)": 76.3, "ωB97M-V in C-PCM": 71.8}}, "net_reaction": {"about": "That bond's reaction with the neutral reagent, between separate molecules in the continuum with no explicit water, each at 1 mol/L but for water, which is pure. The form of [OH][In]([OH])(<-[OH2])[NH][In](<-[OH2])([Cl])[Cl] that is used has NH₂(In)(In) and OH(In) in place of the named form's NH(In)(In) and OH₂(In), since none was found that is clearly lower by ωB97M-V. The form of [NH2][In]([OH])([OH])<-[OH2] that is used has NH₃(In) and OH(In) in place of the named form's NH₂(In) and OH₂(In), since none was found that is clearly lower by ωB97M-V. Against eight measured equilibria, ωB97M-V's net reactions are 28 kJ/mol (109%) too favourable for the four in which HF replaces a borate's OH, and 6 (47%) off on average for the rest.", "smiles": "O=P(O)(O)O + [OH][In]([OH])(<-[OH2])[NH][In](<-[OH2])([Cl])[Cl] >> O=P(O)(O)[O][In](<-[OH2])([Cl])[Cl] + [NH2][In]([OH])([OH])<-[OH2]", "free_energy_at_25_C_kJ_per_mol": {"ωB97M-V": -29.7, "PBE0-D3(BJ)": -25.3, "r²SCAN-D4": -28.2, "LC-ωPBE-D3(BJ)": -29.2, "CCSD(T)": -31.0, "ωB97M-V in C-PCM": -28.6}, "energy_without_thermal_terms_by_ωB97M-V_kJ_per_mol": -25.4}, "starts_in_the_search": 10033, "series": ["MCl₂(H₂O)–NHM(OH)₂(H₂O), in which what changes is the element M", "InCl₂(H₂O)–NHIn(OH)₂(H₂O) with each etchant"], "structures_ang": {"the separate cluster": ["O 1.449 1.134 -2.695", "In 0.020 0.400 -1.430", "O -0.053 1.906 0.174", "O -1.942 0.134 -1.942", "N 0.680 -1.313 -0.288", "In -0.035 -1.411 1.753", "O -0.065 0.584 2.338", "Cl 1.431 -2.674 3.185", "Cl -2.232 -2.399 1.760", "H 1.020 1.596 -3.432", "H 0.714 2.503 0.166", "H 0.394 -2.168 -0.777", "H -0.067 1.439 1.101", "H 1.706 -1.327 -0.278", "H -0.806 0.775 2.934", "H -2.212 0.821 -2.571"], "the reactants' complex": ["O -0.021 2.162 -0.339", "In 0.790 0.845 -1.766", "O 1.379 1.522 -3.607", "O 2.904 1.491 -1.019", "N 1.081 -1.073 -0.834", "In 1.073 -1.238 1.351", "O -1.034 -2.026 1.024", "Cl 3.428 -0.348 1.540", "Cl 0.827 -1.862 3.721", "O -2.561 0.772 2.052", "P -3.148 0.842 0.558", "O -2.542 -0.317 -0.229", "O -2.604 2.204 -0.062", "O -4.632 0.914 0.654", "O 1.833 -3.423 0.960", "O -1.272 0.183 -2.434", "O 0.170 0.795 1.801", "H 0.420 3.025 -0.336", "H 0.673 1.355 -4.251", "H 3.182 0.982 -0.224", "H 3.602 1.347 -1.678", "H 1.979 -1.445 -1.157", "H -1.637 -1.369 0.543", "H -1.489 -2.248 1.852", "H -1.571 0.725 2.073", "H 0.372 -1.717 -1.197", "H -1.598 2.226 -0.211", "H 2.033 -3.926 1.768", "H 1.175 -3.958 0.483", "H -1.749 0.869 -2.929", "H -1.829 -0.009 -1.609", "H 0.615 1.276 2.518", "H 0.151 1.422 0.983"], "saddle 1": ["O 2.519 -1.887 -0.488", "In -0.906 -1.061 -0.809", "O -2.056 -1.327 -2.783", "O -2.353 0.581 -0.463", "N 0.020 -0.718 1.147", "In 2.165 -0.540 1.323", "O 1.927 0.979 3.013", "Cl 2.854 -2.291 2.887", "Cl 4.152 0.657 0.619", "O 0.002 4.460 0.214", "P 0.141 2.928 0.775", "O -1.275 2.373 0.928", "O 0.973 2.144 -0.236", "O 0.856 3.122 2.104", "O 0.257 -2.736 -1.310", "O -2.596 -2.392 -0.017", "O 0.278 0.440 -1.935", "H 1.654 -2.275 -0.891", "H -2.154 -0.507 -3.295", "H -1.907 1.356 0.071", "H -2.693 0.965 -1.287", "H -0.256 -1.481 1.773", "H 1.497 1.848 2.671", "H 1.333 0.649 3.706", "H -0.442 4.501 -0.649", "H -0.397 0.130 1.544", "H 0.562 1.174 -1.255", "H 2.974 -1.421 -1.208", "H 0.195 -2.941 -2.255", "H -2.278 -3.182 0.452", "H -3.188 -1.938 0.608", "H 1.098 0.061 -2.290", "H -2.957 -1.672 -2.666"], "intermediate 1": ["O 2.319 -1.456 -0.752", "In -1.146 -1.114 -0.638", "O -2.488 -1.481 -2.449", "O -2.449 0.694 -0.446", "N -0.139 -0.731 1.249", "In 1.999 -0.195 1.127", "O 1.731 1.116 3.003", "Cl 4.302 0.693 0.847", "Cl 2.652 -2.174 2.546", "O 1.117 4.033 -0.497", "P 0.441 2.805 0.327", "O -0.984 2.783 -0.186", "O 1.230 1.533 -0.092", "O 0.596 3.080 1.811", "O 0.100 -2.671 -1.318", "O -2.826 -2.319 0.338", "O 0.040 0.234 -2.004", "H 2.528 -0.917 -1.532", "H -2.000 -1.830 -3.215", "H -1.868 1.528 -0.312", "H -3.045 0.648 0.319", "H -0.234 -1.554 1.850", "H 2.582 1.382 3.386", "H 1.304 1.963 2.633", "H 2.041 4.195 -0.243", "H -0.624 0.027 1.739", "H -0.527 0.833 -2.516", "H -0.010 -3.464 -0.771", "H 1.491 -2.001 -1.004", "H -3.191 -3.021 -0.228", "H -2.565 -2.757 1.166", "H 0.563 0.820 -1.370", "H -2.943 -0.683 -2.767"], "saddle 2": ["O 1.152 -3.051 0.518", "In -0.558 -1.692 1.341", "O -2.141 -3.415 1.142", "O -2.147 -0.182 1.910", "N -0.956 -1.323 -0.749", "In 0.178 0.016 -2.084", "O -0.377 -2.508 3.228", "Cl 2.366 -1.075 -1.694", "Cl -0.711 -0.764 -4.225", "O -1.640 2.183 0.941", "P -0.645 2.313 -0.182", "O -0.545 3.899 -0.467", "O -1.102 1.645 -1.504", "O 0.761 1.783 0.130", "O 2.823 2.738 -1.270", "O 1.053 -0.179 1.745", "O 1.394 1.608 -3.186", "H 1.681 -2.558 -0.147", "H -2.440 -3.752 2.003", "H -1.953 0.746 1.550", "H -2.232 -0.090 2.872", "H -0.955 -2.242 -1.201", "H 0.352 -2.075 3.697", "H 0.055 4.122 -1.199", "H -2.951 -3.178 0.660", "H 1.782 -3.316 1.209", "H 2.105 2.459 -0.640", "H 1.004 0.156 2.654", "H 1.984 2.113 -2.548", "H -1.925 -0.995 -0.813", "H 0.956 0.631 1.137", "H 2.825 3.707 -1.249", "H 0.806 2.274 -3.579"], "intermediate 2": ["O 1.426 -3.690 1.004", "In -0.529 -2.574 1.552", "O -1.066 -4.216 2.630", "O -2.152 -1.217 2.304", "N -0.704 -1.887 -0.462", "In 0.626 -0.256 -1.196", "O 2.008 1.489 -1.734", "Cl 2.725 -1.611 -1.013", "Cl 0.012 -0.475 -3.578", "O -1.552 1.260 1.851", "P -0.573 1.548 0.745", "O -0.248 3.105 0.828", "O -1.052 1.206 -0.687", "O 0.758 0.737 0.856", "O -1.454 2.956 -2.700", "O 0.863 -1.193 2.545", "O 0.782 3.858 -1.523", "H 1.274 -4.553 0.583", "H -1.938 -4.072 3.028", "H -1.932 -0.236 2.151", "H -2.322 -1.317 3.255", "H -0.579 -2.691 -1.085", "H 2.389 1.416 -2.623", "H 1.596 2.397 -1.688", "H 1.942 -3.162 0.352", "H 1.173 4.713 -1.757", "H -1.393 2.285 -1.972", "H 0.897 -0.368 1.947", "H -0.017 3.721 -2.100", "H -1.664 -1.565 -0.617", "H 1.771 -1.533 2.605", "H -1.258 2.457 -3.509", "H 0.193 3.467 0.009"], "saddle 3": ["O 0.303 -2.818 -0.560", "In -0.095 -1.065 0.910", "O 1.132 -2.089 2.245", "O -1.819 -2.340 1.856", "N -1.402 -0.223 -0.534", "In -0.981 1.868 -2.480", "O -0.031 -0.120 -2.816", "Cl -0.056 3.193 -4.281", "Cl -3.203 1.242 -3.202", "O 0.664 2.282 -0.974", "P -0.186 3.268 -0.118", "O 0.460 4.736 -0.237", "O -1.546 3.259 -0.866", "O -0.231 2.984 1.352", "O 2.339 -3.917 0.790", "O 1.679 0.114 0.089", "O -0.371 0.616 2.435", "H 0.505 -2.520 -1.462", "H 1.641 -1.459 2.775", "H -1.649 -2.600 2.777", "H -2.685 -1.899 1.864", "H -1.881 0.555 -0.073", "H -0.406 -0.388 -1.912", "H 0.938 -0.095 -2.726", "H 1.106 -3.317 -0.242", "H 0.546 5.054 -1.152", "H 3.218 -3.627 0.505", "H 2.342 0.337 0.761", "H 2.022 -3.220 1.440", "H -2.147 -0.884 -0.771", "H 1.358 0.983 -0.297", "H -1.222 0.561 2.899", "H -0.344 1.529 2.007"], "the products' complex": ["O 1.723 -1.815 0.626", "In 2.537 -0.134 -0.348", "O 4.569 -0.253 -0.574", "O 2.437 1.825 -1.497", "N 1.625 1.141 1.229", "In -2.205 -0.726 1.137", "O -1.611 -2.006 -0.629", "Cl -3.211 -2.540 2.464", "Cl -4.368 0.010 0.081", "O -0.894 -0.020 -2.155", "P -1.095 1.254 -1.324", "O -0.097 2.347 -1.611", "O -2.536 1.877 -1.694", "O -1.142 0.885 0.183", "O -2.387 0.758 2.877", "O 1.552 -0.901 -2.213", "O -0.261 -1.243 2.069", "H 1.536 -2.527 -0.004", "H 4.881 -1.110 -0.245", "H 2.798 1.746 -2.395", "H 1.455 2.064 -1.605", "H 1.992 2.096 1.234", "H -2.333 -2.539 -1.001", "H -1.343 -1.341 -1.342", "H 0.531 -1.515 1.443", "H 1.752 0.749 2.165", "H -3.272 1.366 -1.287", "H -2.220 1.673 2.592", "H -3.248 0.779 3.328", "H 1.980 -0.557 -3.014", "H 0.594 -0.566 -2.245", "H 0.612 1.181 1.036", "H -0.351 -1.955 2.721"], "saddle 4": ["O 1.338 -2.028 -2.916", "In 1.243 -1.531 -0.587", "O -1.032 -1.548 -0.763", "O 1.322 -3.575 -0.314", "N 1.482 0.518 -1.038", "In -0.824 2.357 -0.610", "O -2.426 3.521 0.413", "Cl 0.354 4.358 -1.378", "Cl -1.534 1.520 -2.778", "O -2.860 -0.750 2.159", "P -2.064 0.625 1.902", "O -0.740 0.452 2.626", "O -1.822 0.689 0.356", "O -2.899 1.811 2.332", "O 0.718 2.101 0.997", "O 1.039 -1.238 1.667", "O 3.585 -1.738 -0.349", "H 0.911 -2.872 -3.142", "H -1.335 -1.561 -1.686", "H 0.419 -3.916 -0.240", "H -1.396 -0.702 -0.363", "H 2.480 0.743 -1.087", "H -2.705 2.980 1.224", "H -2.166 4.402 0.733", "H -3.762 -0.754 1.795", "H 1.141 0.662 -1.993", "H 3.848 -2.490 0.208", "H 0.327 1.555 1.729", "H 1.192 1.447 0.391", "H 0.326 -0.626 2.026", "H 0.915 -2.089 2.116", "H 4.012 -0.961 0.049", "H 0.910 -1.362 -3.480"]}, "run_times": ["search by a learned potential (OrbMol-v2) plus a model of solvation (33 atoms): 940 s on 32 vCPUs (AMD EPYC).", "convergence of saddles, with the descents to their ends, by B3LYP-D4 in C-PCM water, in PySCF, 8 runs (33 atoms): 1,333 to 2,314 s each on 16 vCPUs (AMD EPYC, Intel Xeon).", "relaxation of the lowest candidates by B3LYP-D4 in C-PCM water, in PySCF, 6 runs (33 atoms): 615 to 1,489 s each on 16 vCPUs (AMD EPYC, Intel Xeon).", "search by a learned potential (OrbMol-v2) plus a model of solvation, 11 runs (11 to 33 atoms): 42 to 2,044 s each on 16 vCPUs (AMD EPYC, Intel Xeon).", "vibrations by B3LYP-D4 in C-PCM water, in PySCF, 26 runs (33 atoms): 798 to 1,908 s each on 32 vCPUs (AMD EPYC, Intel Xeon).", "def2-TZVPD single points in PySCF, in four functionals in SMD water, and in ωB97M-V also in C-PCM and a vacuum, 13 runs (33 atoms): 771 to 1,101 s each on 16 vCPUs (AMD EPYC, Intel Xeon).", "relaxation of the lowest candidates by B3LYP-D4 in C-PCM water, in PySCF, 2 runs (13 to 16 atoms): 260 to 405 s each on 8 vCPUs (AMD EPYC).", "vibrations by B3LYP-D4 in C-PCM water, in PySCF, 4 runs (13 to 17 atoms): 212 to 334 s each on 16 vCPUs (AMD EPYC).", "relaxation of the lowest candidates by B3LYP-D4 in C-PCM water, in PySCF, 4 runs (8 to 17 atoms): 66 to 276 s each on 4 vCPUs (AMD EPYC, Intel Xeon).", "def2-TZVPD single points in PySCF, in four functionals in SMD water, and in ωB97M-V also in C-PCM and a vacuum, 6 runs (8 to 17 atoms): 131 to 574 s each on 4 vCPUs (AMD EPYC, Intel Xeon).", "search by a learned potential (OrbMol-v2) plus a model of solvation (8 atoms): 161 s on 4 vCPUs (AMD EPYC).", "vibrations by B3LYP-D4 in C-PCM water, in PySCF, 2 runs (8 to 11 atoms): 79 to 174 s each on 4 vCPUs (AMD EPYC)."]}